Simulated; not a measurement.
{"series": "Decomposition of ScCp2(L) in the gas", "what_changes": "the ligand L", "about": "These values are gathered from the members' own records, and the series may have further members that aren't given here. A pair of members is compared in the methods that have both. The methods disagree on it if two put it in opposite orders, each by more than any stated margin, and it's otherwise too close to tell if one is within that margin. Signs are counted likewise. A percentage is null where the mean size is within the margin. Agreement between methods doesn't show that they're right.", "quantities": [{"quantity": "log10 of the forward rate per second of the first step of decomposition, or of a ceiling on it, at 300 °C", "methods_and_checks": ["Single points in Gaussian bases in the DFT code, on PBE0-D3(BJ) structures, for the single steps that a search with the learned potential OrbMol-v2 found likeliest. Saddles have transition-state theory's rates, and bonds that break without one a ceiling, from rejoining at every collision. The rates are for 10 Pa of the vapour in 100 Pa of N2, and are forward ones alone, so less is lost where the products rejoin. Surfaces, chains and routes of several steps aren't counted, and can be far faster. Against 5 measured rates of silanes' and aluminium alkyls' eliminations at high pressure, the rates were off by a mean factor of 18.1 in ωB97M-V, 19.8 in PBE0-D3(BJ) and 86.0 in r²SCAN-D4. As free-energy barriers, in ωB97M-V, 8 differences between them of over 0.2 eV (0.68 on average) were 29% off, and 100% had the right sign. So ωB97M-V missed our pass mark (tenfold, with differences under 50% off and 85% right in sign). No transition metal's rate was checked, nor the slowing at low pressure."], "members": [{"member": "Sc(Me-amd)Cp2", "note": "In ωB97M-V at 300 °C the fastest is Sc(Me-amd)Cp2 → Sc(CH3)Cp2 + CH3NCNCH3, which has only a ceiling. It's for single molecules, with no oligomer counted. Its own record has doubts.", "ωB97M-V": -9.5, "PBE0-D3(BJ)": -8.6, "r²SCAN-D4": -7.7, "ωB97M(2)": -9.6, "CCSD(T)": -9.4}, {"member": "ScCp2Cl", "note": "In ωB97M-V at 300 °C the fastest is ScCp2Cl → ScCpCl + Cp, which has only a ceiling. Each channel is weighted by the share of the formula units that are in its reactant. Its own record has doubts.", "ωB97M-V": -15.9, "PBE0-D3(BJ)": -15.6, "r²SCAN-D4": -15.5, "ωB97M(2)": -18.3, "CCSD(T)": -18.1}], "agreement": {"margin": 0.5, "all methods": {"on_each_member's_sign": {"agree": 2, "disagree": 0}, "on_each_pair's_order": {"agree": 1, "disagree": 0}}, "PBE0-D3(BJ) against ωB97M-V": {"on_each_member's_sign": {"agree": 2, "disagree": 0}, "on_each_pair's_order": {"agree": 1, "disagree": 0}, "mean_difference": 0.6, "mean_absolute_difference_as_percent_of_the_mean_size": 4.7, "mean_absolute_difference_in_changes_between_members_as_percent_of_their_mean_size": 9.4}, "r²SCAN-D4 against ωB97M-V": {"on_each_member's_sign": {"agree": 2, "disagree": 0}, "on_each_pair's_order": {"agree": 1, "disagree": 0}, "mean_difference": 1.1, "mean_absolute_difference_as_percent_of_the_mean_size": 8.7, "mean_absolute_difference_in_changes_between_members_as_percent_of_their_mean_size": 21.9}, "ωB97M(2) against ωB97M-V": {"on_each_member's_sign": {"agree": 2, "disagree": 0}, "on_each_pair's_order": {"agree": 1, "disagree": 0}, "mean_difference": -1.25, "mean_absolute_difference_as_percent_of_the_mean_size": 9.8, "mean_absolute_difference_in_changes_between_members_as_percent_of_their_mean_size": 35.9}, "CCSD(T) against ωB97M-V": {"on_each_member's_sign": {"agree": 2, "disagree": 0}, "on_each_pair's_order": {"agree": 1, "disagree": 0}, "mean_difference": -1.05, "mean_absolute_difference_as_percent_of_the_mean_size": 9.1, "mean_absolute_difference_in_changes_between_members_as_percent_of_their_mean_size": 35.9}}}]}